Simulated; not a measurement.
{"fragment": "SiH3", "formula": "SiH3", "covered_by": "hfac*, 2 in the cell, or 1.3 a nm²", "abbreviations": {"hfac": "hexafluoroacetylacetonate, C5HO2F6"}, "face": "Rh(111)", "about": "Part of a network of reactions for the thermal atomic layer deposition of Rh on itself. The slab was cut from the crystal at rev-vdW-DF2's lattice (a = 3.811 Å), and is 6.6 Å thick, with its lowest 50% of atoms held. In rev-vdW-DF2's tests of this slab with Cl, CO and an adatom, a finer k-mesh than the energies' moved an energy of adsorption by up to 0.01 eV (0.6%), a wider cell (where the site was the same) by 0.04 eV (2.1%), and more held layers by 0.06 eV (3.0%), where the percentages are of those energies' mean size. The clean slab has no moment in rev-vdW-DF2, but r²SCAN+rVV10 has a magnetic state that is 3 meV an atom lower, which isn't used.", "method": "Plane-wave PAW DFT in our DFT code. rev-vdW-DF2 made the structures and vibrations, from starts that learned potentials proposed, and r²SCAN+rVV10, optB88-vdW and RPBE are single points on those structures. optB88-vdW is close kin to rev-vdW-DF2, so their agreement shows little. RPBE has no dispersion, so it binds large fragments too weakly, to the slab and to each other. A star marks what is adsorbed. Energies are electronic, with no zero-point energy unless they say so. PET-MAD ran with D3 dispersion. The slab is Rh100, with its lowest 50 atoms held, in a cell of 1.57 nm² by 25 Å, with a dipole correction. Its k-mesh is 2×2 shifted for structures and 3×3 for energies, which are extrapolated from a Gaussian smearing of 0.2 eV. Each energy had a search for lower electronic states. rev-vdW-DF2's also tested for a magnet, and the other methods have spin only where it found one. In a bond or a structure the slab's atoms are marked (s) and the layer's (l), and z is from the slab's highest atom under the layer alone. Atoms count as bonded within 1.22 times the sum of their covalent radii plus 0.1 Å, and hollows of different stacking aren't told apart. Wavenumbers are with the slab held still, so by the reduced mass the stretch of a bond to one of its atoms is too low, by up to about half where that atom is much the lighter. The layer is held still too, so the stretch of a heavy atom's bond to one of its light atoms can be several times too low. The layer's copies are spectators, and whatever the equation names is added to them. Every structure has that same count, which stay whole on the slab but are arranged anew, and its energy is taken against the layer alone, as its own search arranged it, which needn't be the lowest way. What is added can squeeze the spectators into the rest of a small cell, which can cost more than on a wide face at this coverage. Only a metal atom that is added, bare or in a complex, may bond to spectators, and not if one of its ligands is their like. Any other bond to one counts as another species, and so as another step. Whether such a layer would form, or last at a process's temperature, isn't tested here.", "the_layer_alone_in_rev-vdW-DF2": {"copies_by_their_bonds": {"C to 1 Rh (×3); O to 1 Rh; O to 2 Rh": 2}}, "known_errors": ["Against 9 binding energies of H, O and small molecules on Ru, Rh and Ir, derived from measurements, the mean absolute error was 0.33 eV (29% of the mean size) in rev-vdW-DF2, 0.49 (43%) in r²SCAN+rVV10, 0.33 (29%) in optB88-vdW and 0.29 (25%) in RPBE. In rev-vdW-DF2, all of them were too strong. RPBE's error is mostly that of NH₃ and two alkanes, which it binds too weakly or not at all. In rev-vdW-DF2, 7 differences between them of over 0.2 eV (0.61 on average) were 25% off, and 100% had the right sign. So rev-vdW-DF2 missed our pass mark (0.2 eV and 25%, with differences under 50% off and 85% right in sign). Trends between faces are barely tested. No measured case had a halogen, a precursor or a large ligand, or was on Mo or a compound.", "That check is of clean faces. Among spectators only two values were checked, water's binding among O on Ru and CO's barrier to burning among O on Rh (with 0.44 of a layer, against the measured 0.5), and the mean absolute error was 0.18 eV (20% of the mean size) in rev-vdW-DF2, 0.33 (37%) in r²SCAN+rVV10, 0.18 (21%) in optB88-vdW and 0.27 (30%) in RPBE. These are too few for a pass.", "A lower arrangement may exist. A fragment that is no step's reactant has seldom had such a start.", "Of 161 random states and tops on covered faces, a search twice as long from another seed found one lower by over 0.1 eV for 29 (18%), by 1.12 eV at most, and only a higher one for 25. It found one for 1 of the 2 that had none.", "In 14 random cases with no spin in the narrower cells, VASP's r²SCAN+rVV10 gave the saddles' heights over their two ends within 0.008 eV of this program's on average (1.0% of their mean size), and 0.04 eV at worst."], "search": "The learned potential PET-MAD relaxed 73 starts, and then 32 changes to the lowest. Some were set aside, as it broke up (38 starts); it bonded to a spectator (7 starts); a spectator broke up (2 starts). Another learned potential relaxed the lowest again. DFT relaxed 2 of the proposed structures.", "reaction": "SiH4(g) → SiH3* + 0.5 H2(g)", "its_energy_eV": {"covered": {"rev-vdW-DF2": -2.4, "r²SCAN+rVV10": -2.76, "optB88-vdW": -2.21, "RPBE": -1.61, "range": "1.15 eV, 51% of their mean size (0.55 eV without RPBE)", "signs": "agree"}}, "in_rev-vdW-DF2": {"bonded": "Si to 3 Rh; H to 1 Rh (×2)", "bonds_to_the_slab_Å": {"Si1–Rh(s)": [2.28, 2.32, 2.34], "H2–Rh(s)": [1.62], "H4–Rh(s)": [1.61]}, "own_bonds_Å": {"Si1–H2": 1.9, "Si1–H3": 1.49, "Si1–H4": 1.88}, "bader_charge_e": 0.83, "bader_charges_e": {"Si1": 1.76, "H2": -0.16, "H3": -0.59, "H4": -0.18}, "work_function_eV": {"the_layer_alone": 5.93, "with_it": 5.78}, "wavenumbers_cm-1": "202 222 267 316 367 467 496 670 703 1841 1905 2155", "to_the_nearest_spectators_Å": ["H4–F(l) 2.28", "H2–O(l) 2.60"], "structure_Å": "Si1 0.00 0.00 1.50; H2 0.15 1.89 1.48; H3 -0.06 -0.04 2.98; H4 1.72 -0.75 1.47; Rh(s) -1.31 -0.77 -0.20; Rh(s) 0.10 1.66 -0.13; Rh(s) 1.50 -0.77 -0.13; F(l) 2.85 -0.87 3.45; O(l) 1.21 4.24 1.82"}, "notes": ["On the clean face it relaxed to 3 H* + Si*.", "Some of the clean face's values are from a cell of another width."], "run_times": ["a search for a fragment's layers with the learned potential PET-MAD (184 atoms): 4,902 s on 16 vCPUs (AMD EPYC).", "anneals by molecular dynamics, and relaxations with a learned potential, and not DFT (128 atoms): 99 s on one shared H100.", "relaxations with a learned potential, and not DFT, 2 runs (128 to 132 atoms): 2 s each on one shared H100.", "rev-vdW-DF2 relaxation of a slab in our DFT code, 6 runs (128 to 132 atoms): 221 to 428 s each on 16 vCPUs (AMD EPYC).", "rev-vdW-DF2 single point on a slab in our DFT code, with a search for lower electronic states, 4 runs (128 to 132 atoms): 104 to 2,424 s each on 16 vCPUs (AMD EPYC, Intel Xeon).", "a search for a fragment's poses with the learned potential PET-MAD (104 atoms): 330 s on 16 vCPUs (Intel Xeon).", "a search for a fragment's poses among spectators with the learned potential PET-MAD (132 atoms): 910 s on 16 vCPUs (Intel Xeon).", "r²SCAN+rVV10 single point on a slab in our DFT code, with a search for lower electronic states, 2 runs (128 to 132 atoms): 762 to 763 s each on 16 vCPUs (Intel Xeon).", "optB88-vdW single point on a slab in our DFT code, with a search for lower electronic states, 2 runs (128 to 132 atoms): 279 to 548 s each on 16 vCPUs (Intel Xeon).", "RPBE single point on a slab in our DFT code, with a search for lower electronic states, 2 runs (128 to 132 atoms): 91 to 274 s each on 16 vCPUs (AMD EPYC, Intel Xeon).", "rev-vdW-DF2 force constants of an adsorbate by finite differences in our DFT code (132 atoms): 725 s on 16 vCPUs (AMD EPYC)."]}